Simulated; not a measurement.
{"formula": "ScIn3S6", "space_group": "R3", "property": "band gap under pressure", "method": {"name": "r²SCAN, from cells of slightly less and more volume with the shape and atoms relaxed, at 0 K", "program": "dft", "known_error": "In our tests of r²SCAN on nine mostly stiff crystals without moments, the gap's dE/d ln V was on average 1.0 eV from the measured one and its dE/dP 7 meV per GPa, though a soft crystal's error per GPa can be many times that."}, "notes": ["The remaining notes are on the crystal's structure and ground state.", "The gap in r²SCAN is typically 20 to 30% too narrow, by our tests."], "caution": "Some of these results are doubtful; see the notes after them.", "values": {"gap_slope_with_pressure_meV_per_GPa": null, "gap_slope_with_log_volume_eV": null, "least_direct_gap_slope_with_log_volume_eV": null, "hydrostatic_bulk_modulus_GPa": 84.2}, "structure": {"cell": {"a": 6.57, "c": 17.694}, "sites": [["Sc", "3a", 0, 0, 0], ["In", "3a", 0, 0, 0.2049], ["In", "3a", 0, 0, 0.4971], ["In", "3a", 0, 0, 0.7025], ["S", "9b", 0.0022, 0.701, 0.0978], ["S", "9b", 0.0077, 0.3085, 0.5984]], "relaxed_in": "r²SCAN", "starting_structure": "a calculated one from the Alexandria database"}, "ground_state": {"method": "r²SCAN", "program": "dft", "energy_above_hull_meV_per_atom": 38, "band_gap_eV": 1.89, "magnetic_order": "none"}, "notes_on_the_results": {"notes": ["With 2% less and more volume (steps of 0.02 in ln V), and the shape and atoms relaxed, the pressure changes by +1.76 and −1.61 GPa, which is a bulk modulus of 84.2 GPa. Each 1% of volume changes a by 0.30% and c by 0.40%.", "The r²SCAN gap changes by +39 meV when squeezed and by −107 meV when stretched. Those make no single slope. The squeezed side alone gives a dE/d ln V of −1.93 eV and the stretched side −5.35, and neither counts as a result.", "The least direct gap changes by +45 meV when squeezed and by −126 meV when stretched. Those make no single slope. The squeezed side alone gives a dE/d ln V of −2.26 eV and the stretched side −6.28, and neither counts as a result."]}, "run_times": {"this_property": ["r²SCAN relaxation in a fixed cell, 5 runs (10 atoms, 6×6×6 k-mesh): from 11 s (4 steps) to 19 s (5 steps) on 16 vCPUs, summing to 71 s.", "r²SCAN single point with band energies, 3 runs (10 atoms, 50 k-points, bands at 40 k-points): 15 to 16 s each on 4 vCPUs (AMD EPYC), summing to 46 s.", "Together these used 22 vCPU-minutes."]}}